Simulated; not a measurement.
{"formula": "Fe4Ni3", "space_group": "I4/mmm", "property": "orbital make-up of the electronic states", "method": {"name": "r²SCAN, with Löwdin's projections of the states", "program": "our DFT code", "known_error": "In our tests on 61 crystals, our DFT code and VASP agreed within 0.05 eV on a centre and 1 point on a share nine times in ten, but another choice of orbitals often changes a share by 10 to 60% of itself, and typically moves a centre by 0.1 eV, or by 0.3 for an early metal's d and 0.7 for a metal's p."}, "notes": ["Our DFT code projects the states on free atoms' orbitals, made orthogonal by Löwdin's method, and our own script averages over energy, so counts and shares are approximate.", "A shell's centre is the mean energy of the middle 80% of its filled states, over all its element's atoms, and its marks are the means around their 10% and 90% points. Its count includes its share of the bonds, so a formally empty shell has one too.", "Energies are from the Fermi level, and states are counted down to −12 eV. A shell may have gaps between its marks, so its centre is a mean and needn't be a level. Weight in a distant band can pull a mark far out, and the centre too.", "Densities of states are of both spins, and are converged to about 5%, except beside narrow peaks and in dips. Those at the Fermi level are averaged over about 0.1 eV, so beside a steep edge they take in its tail.", "The rest of the states lies in shells that aren't named, such as most elements' outer s, or in no orbital, as between the atoms. Most metals' empty p shells aren't projected on, so their neighbours' counts and shares take in part of that weight.", "The remaining notes are on the crystal's structure and ground state.", "r²SCAN puts the magnetic metals Cr, Fe and Co too low in energy beside many of their compounds, so one that has been made can seem unstable, most of all where that element is among its competing phases.", "r²SCAN can give a metal moments that are too large, or that the real one lacks, and can choose the wrong order."], "caution": "The crystal's structure or ground state is in some doubt; see the notes after the results.", "values": {"filled_shells": {"Fe 3d": {"electrons_per_atom": 6.7, "centre_eV": -3.17, "lower_mark_eV": -5.2, "upper_mark_eV": -1.2}, "Ni 3d": {"electrons_per_atom": 8.8, "centre_eV": -2.47, "lower_mark_eV": -4.4, "upper_mark_eV": -0.8}}, "states_at_the_fermi_level_per_eV_per_atom": 0.94, "mean_states_per_eV_per_atom_in_ranges_from_the_fermi_level": {"−1.5 to 0 eV": 0.94, "−0.3 to 0 eV": 0.98, "0 to 0.3 eV": 0.98, "0 to 1.5 eV": 0.87}, "shares_at_the_fermi_level_percent": {"Ni 3d": 45, "Fe 3d": 41, "the rest": 14}, "states_at_the_fermi_level_per_eV_per_atom_of_its_element": {"Fe 3d": 0.68, "Ni 3d": 0.99}}, "structure": {"cell": {"a": 2.84, "c": 19.83}, "sites": [["Fe", "4e", 0, 0, 0.1469], ["Fe", "4e", 0, 0, 0.4277], ["Ni", "2a", 0, 0, 0], ["Ni", "4e", 0, 0, 0.2865]], "relaxed_in": "r²SCAN", "starting_structure": "a calculated one from the Alexandria database"}, "ground_state": {"method": "r²SCAN", "program": "our DFT code", "energy_above_hull_meV_per_atom": 73, "magnetic_order": "ferromagnetic"}, "notes_on_the_results": {"notes": ["Within 1.5 eV of the Fermi level the density of states, per eV and atom and averaged over about 0.1 eV, is highest (1.71) at the lower end of that range. Within 1.5 eV of the Fermi level it is lowest (0.48) at −0.80 eV.", "The remaining notes are on the crystal's structure and ground state.", "Another structure of this formula, one from Alexandria in space group P-1, lies 43 meV per atom below the crystal."]}, "run_times": {"this_property": ["Our DFT code, r²SCAN single point with density of states (7 atoms, 13×13×13 k-mesh, 23×23×23 k-mesh for the density of states, spin-polarised): 88 s on 16 vCPUs (AMD EPYC)."]}}